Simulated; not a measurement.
{"formula": "Sr4FeOsO8", "space_group": "Cmmm", "property": "relaxed structure and formation energy", "method": {"name": "r²SCAN+U (U = 2.5 eV on Fe)", "program": "dft", "known_error": "On oxides and halides with a U in our tests, it missed measured formation enthalpies by 0.03 eV per atom and volumes by 1% on average. Its competing phases and elements may have used any of our builds. Put on one zero, their energies agreed within 0.13 meV per atom in nine of ten, but about one magnetic run in fifty ended in another state."}, "notes": ["A learned potential took the relaxation's first steps, and DFT finished it. No distortion of lower symmetry was looked for, except any that an order of spins or orbitals brings, so the crystal may be unstable against one.", "The values with spin–orbit coupling rest on a further run, with no atom moved and the spins started along c. All the others leave it out.", "The hull is built from a list of measured and predicted phases of these elements, in the same method. Most of those were relaxed by a learned potential and then loosely by DFT, which in a few left the potential's cell as it was.", "The energies of the metals with a U, and of O₂, F₂ and Cl₂, each have a shift that is fitted to measured formation enthalpies.", "A label such as Sr1 counts that element's sites, in the structure's order.", "The formation energy is relative to fcc Sr (ferromagnetic in r²SCAN, unlike the real metal; the moments lower that metal by about 8 meV per Sr atom), Fe's fitted energy, hcp Os and O₂'s fitted energy.", "Our list of phases has no other structure of this formula, so none was compared.", "Its gap is called direct or indirect in the zone of the magnetic cell, which is twice as large as the crystal's primitive cell and folds its bands.", "With spin–orbit coupling a gap in r²SCAN+U is usually too narrow, so it needn't be nearer the real one than the gap without.", "The magnetic orders were compared without spin–orbit coupling, which is strong on Os, and can change which is lowest.", "r²SCAN+U can choose the wrong magnetic order, or give one to a crystal that really has none."], "caution": "Some of these results are doubtful; see the notes after them.", "structure": {"cell": {"a": 5.553, "b": 12.575, "c": 5.554}, "sites": [["Sr", "4i", 0, 0.354, 0], ["Sr", "4j", 0, 0.1443, 0.5], ["Fe", "2a", 0, 0, 0], ["Os", "2c", 0.5, 0, 0.5], ["O", "4i", 0, 0.1615, 0], ["O", "4j", 0, 0.3411, 0.5], ["O", "8o", 0.2526, 0, 0.2549]], "relaxed_in": "r²SCAN+U (U = 2.5 eV on Fe)", "before_relaxation": {"source": "a guess, made by putting other elements into another crystal's structure, and relaxing or resizing it with learned potentials", "space_group": "Cmmm", "cell": {"a": 5.568, "b": 12.562, "c": 5.569}, "sites": [["Sr", "4i", 0, 0.3545, 0], ["Sr", "4j", 0, 0.1432, 0.5], ["Fe", "2a", 0, 0, 0], ["Os", "2c", 0.5, 0, 0.5], ["O", "4i", 0, 0.1611, 0], ["O", "4j", 0, 0.3407, 0.5], ["O", "8o", 0.2516, 0, 0.2535]]}}, "values": {"formation_energy_eV_per_atom": -2.543, "energy_above_hull_meV_per_atom": 0, "band_gap_eV": 1.08, "gap_is_direct": false, "least_direct_gap_eV": 1.24, "density_g_per_cm3": 6.2, "volume_Å3_per_atom": 13.85, "magnetic_order": "antiferromagnetic", "kind_of_order_is_decided_in_this_method": true, "net_moment_μB_per_formula_unit": 0.0, "formation_energy_with_spin_orbit_eV_per_atom": -2.543, "band_gap_with_spin_orbit_eV": 0.92, "dimensions_of_bonding": 3, "is_polar": false, "nearest_neighbours_Å": {"Os–O": 1.93, "Fe–O": 1.99, "Sr–O": 2.42}, "neighbours": {"Sr1 and Sr2": "9 O at 2.42 to 2.79 Å", "Fe": "6 O (4 at 1.99 and 2 at 2.03 Å) [FeO₆ octahedron]", "Os": "6 O (4 at 1.93 and 2 at 2.00 Å) [OsO₆ octahedron]", "O1": "1 Fe at 2.03 Å and 5 Sr (1 at 2.42, 2 at 2.78 and 2 at 2.79 Å)", "O2": "1 Os at 2.00 Å and 5 Sr (1 at 2.48 and 4 at 2.78 Å)", "O3": "1 Os at 1.93 Å, 1 Fe at 1.99 Å (Os–O–Fe 179°) and 4 Sr (2 at 2.67 and 2 at 2.70 Å)"}, "shortest_distances_of_other_pairs_Å": {"Sr–Os": 3.32, "Sr–Fe": 3.32, "Sr–Sr": 3.63, "Fe–Os": 3.93}, "lowest_mixture_of_other_formulas": [{"formula": "Sr2FeOsO6", "space_group": "I4/m", "share_of_atoms": 0.714, "formation_energy_eV_per_atom": -2.304, "structure_is_from": "our own calculations"}, {"formula": "SrO", "space_group": "Fm-3m", "share_of_atoms": 0.286, "formation_energy_eV_per_atom": -3.05, "structure_is_from": "the Materials Project"}], "energy_above_that_mixture_meV_per_atom": -25}, "notes_on_the_results": {"notes": ["Through its 9 O, Sr1 shares faces with 5 Sr, 2 Fe and 2 Os, edges with 4 Sr, and corners with 8 Sr and 1 Fe. Through its 9 O, Sr2 shares faces with 5 Sr, 2 Fe and 2 Os, edges with 4 Sr, and corners with 8 Sr and 1 Os. Through its 6 O, Fe shares faces with 8 Sr, and corners with 2 Sr and 4 Os. Through its 6 O, Os shares faces with 8 Sr, and corners with 2 Sr and 4 Fe.", "The relaxed crystal is itself among the listed phases, one built by analogy with a form of Sr₄FeRuO₈.", "In its magnetic order, a distortion shifts atoms by up to 0.03 Å, which is averaged out in the structure that is given. Before that averaging, Fe has 6 O (2 at 1.97, 2 at 2.02 and 2 at 2.03 Å).", "Occupations of the d shells' natural orbitals, out of 1 for each spin, with U = 2.5 eV on Fe: Fe, majority 1.00 × 3, 0.99, 0.98 and minority 0.28, 0.20, 0.13, 0.12 × 2.", "The crystal has moments on Os, which has no U, and in our tests on such compounds the gap in r²SCAN+U was typically a third of HSE06's."]}, "run_times": {"relaxation_and_ground_state": ["The learned potential PET-OMat, first guess at the structure, which DFT may not use (14 atoms): 10 s on 4 vCPUs (AMD EPYC).", "r²SCAN+U single point, 9 runs (14 atoms): from 21 s (120 k-points, light settings) to 30 s (48 k-points, spin-polarised) on 4 vCPUs (Intel Xeon), summing to 3.8 min.", "r²SCAN+U single point, 13 runs (spin-polarised): from 7 s (28 atoms, 60 k-points, light settings) to 1.8 min (28 atoms, 120 k-points) on 16 vCPUs, summing to 7.8 min.", "r²SCAN+U search for the lowest filling of the orbitals (14 atoms, 3×3×3 k-mesh, spin-polarised, light settings): 42 s on 4 vCPUs (Intel Xeon).", "r²SCAN+U relaxation, 3 runs (spin-polarised): from 12 s (14 atoms, 120 k-points, 6 steps) to 19 s (28 atoms, 24 k-points, 7 steps) on 16 vCPUs (AMD EPYC), summing to 44 s.", "r²SCAN+U single point with band energies, 3 runs (28 atoms, spin-polarised): from 25 s (18 k-points, bands at 12 k-points) to 2.1 min (120 k-points, bands at 71 k-points) on 16 vCPUs (Intel Xeon), summing to 4.4 min.", "r²SCAN+U+SOC single point with band energies, 2 runs (28 atoms, 18 k-points): 29 s (bands at 12 k-points) and 1.9 min (with a search for the band edges over many further k-points) on 16 vCPUs.", "Together these used 4.4 vCPU-hours."]}}